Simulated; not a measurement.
{"formula": "Fe2P2O7·2H2O", "space_group": "P2_1/c", "property": "magnetic ground state among collinear orders", "method": {"name": "r²SCAN+U (U = 2.5 eV on Fe)", "program": "dft", "known_error": "On oxides and halides with a U in our tests, it told rightly whether a magnet has a net moment or is an antiferromagnet in 158 of 184, missed measured ordered moments by 0.3 μB on average, and gave an order to 10 of 11 that really have none. Its competing phases and elements may have used any of our builds. Put on one zero, their energies agreed within 0.13 meV per atom in nine of ten, but about one magnetic run in fifty ended in another state."}, "notes": ["The moments are spins alone, and a site's is that within a sphere whose radius is about 0.4 of its atom's shortest bond.", "A label such as Fe1 counts that element's sites, in the structure's order.", "In our tests on oxides, the gap in r²SCAN with a U missed measured ones by 0.5 eV on average, and was about as often too wide as too narrow."], "caution": "Some of these results are doubtful; see the notes after them.", "values": {"magnetic_order": "antiferromagnetic", "kind_of_order_is_decided_in_this_method": true, "net_moment_μB_per_formula_unit": 0.0, "site_moments_μB": {"Fe1": [3.44, -3.44], "Fe2": [3.47, -3.47], "O2": [0.04, -0.04], "O4": [0.03, -0.03], "O5": [0.03, -0.03], "O8": [0.04, -0.04]}, "list_of_orders": [{"order": "the ground state's order (spins opposed in none of the Fe1–Fe2 pairs at 3.22 Å, none at 3.31 Å, none of the Fe1–Fe1 pairs at 4.60 Å and all of the Fe2–Fe2 pairs at 4.64 Å)", "energy_meV_per_magnetic_atom": -1.6}, {"order": "spins opposed in none of the Fe1–Fe2 pairs at 3.22 Å, none at 3.31 Å, all of the Fe1–Fe1 pairs at 4.60 Å and all of the Fe2–Fe2 pairs at 4.64 Å", "energy_meV_per_magnetic_atom": -1.3}, {"order": "spins opposed in none of the Fe1–Fe2 pairs at 3.22 Å, none at 3.31 Å, all of the Fe1–Fe1 pairs at 4.60 Å and none of the Fe2–Fe2 pairs at 4.64 Å", "energy_meV_per_magnetic_atom": -0.4}, {"order": "parallel spins", "energy_meV_per_magnetic_atom": 0}, {"order": "spins opposed in all of the Fe1–Fe2 pairs at 3.22 Å, none at 3.31 Å, none of the Fe1–Fe1 pairs at 4.60 Å and all of the Fe2–Fe2 pairs at 4.64 Å", "energy_meV_per_magnetic_atom": 2.3}]}, "structure": {"cell": {"a": 6.461, "b": 14.2, "c": 9.271, "beta": 127.66}, "sites": [["Fe", "4e", 0.1864, 0.1107, 0.4209], ["Fe", "4e", 0.2875, 0.7458, 0.8418], ["H", "4e", 0.0158, 0.5503, 0.6825], ["H", "4e", 0.1617, 0.0243, 0.7639], ["H", "4e", 0.3506, 0.601, 0.5222], ["H", "4e", 0.4578, 0.1723, 0.8254], ["P", "4e", 0.1551, 0.1875, 0.0814], ["P", "4e", 0.3827, 0.5848, 0.1449], ["O", "4e", 0.047, 0.5032, 0.2873], ["O", "4e", 0.0665, 0.2018, 0.1996], ["O", "4e", 0.064, 0.6623, 0.6146], ["O", "4e", 0.1913, 0.6433, 0.1516], ["O", "4e", 0.3309, 0.2311, 0.6063], ["O", "4e", 0.3353, 0.0944, 0.1582], ["O", "4e", 0.3202, 0.019, 0.6267], ["O", "4e", 0.4224, 0.6239, 0.0101], ["O", "4e", 0.4742, 0.6507, 0.5527]], "relaxed_in": "r²SCAN+U (U = 2.5 eV on Fe)", "starting_structure": "a measured one from the Crystallography Open Database"}, "ground_state": {"method": "r²SCAN+U", "program": "dft", "energy_above_hull_meV_per_atom": 0}, "notes_on_the_results": {"notes": ["By their coarse meshes of k-points, the list's energies can be several meV off.", "Spins are parallel out to 4.60 Å, and opposed in all of the Fe2–Fe2 pairs at 4.64 Å and in all of the Fe1–Fe1 pairs at 4.71 Å. The spins form (1 0 −2) layers 1.2 to 3.4 Å apart, two up and two down.", "This is the lowest state found from 53 collinear starts. The list's distances and energies, per Fe, are from rougher runs with fewer k-points, on the structure relaxed from parallel spins. With the full k-points, and relaxed only where that promised a gain, this state lies 1.6 meV per Fe below parallel spins. Relaxing this order promised next to no gain, so its structure is the one to which the parallel start relaxed. The list leaves out further states, from −0.3 up.", "The electrons with a U may settle in several states, and this is the lowest that a search found in this cell."]}}